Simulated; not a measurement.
{"formula": "LiSr2(CN2)Br3", "space_group": "Fd-3m", "property": "point defect", "of": {"defect": "interstitial H"}, "method": {"name": "HSE06 supercell at one k-point, with the atoms held where r²SCAN left them after a search in PBEsol, and corrected for its size", "program": "VASP 6.6.1, with our DFT code for the band gap and the permittivities, and pydefect 0.10.1 for the correction", "known_error": "Hydrogen's levels were 0.09 eV from measured ones on average in eight semiconductors, though in wide gaps it came out deep where a shallow state is also seen."}, "notes": ["Charges from +1 to −1 were calculated, in a supercell of 72 atoms whose images lie 10.3 Å apart. There, at one mean-value k-point, away from Γ, VASP relaxed ten defect structures with PBEsol, and then, with r²SCAN, the best at each charge that the defect held. A relaxation stops, often at its first step in the second functional, once it is predicted to gain under 4 meV more in the first or 8 meV in the second, and that gain is counted. One that runs out of steps may have up to 50 meV left. The size correction (after Kumagai and Oba) uses a static permittivity of 12.5.", "Only its likeliest places were calculated, so a lower one may have been missed. Only the nearest neighbours are listed, so longer bonds may be left out.", "The remaining notes are on the crystal's structure and ground state.", "The gap in r²SCAN is typically 20 to 30% too narrow, by our tests."], "caution": "Some of these results are doubtful; see the notes after them.", "structure": {"origin_choice": 2, "cell": {"a": 14.632}, "sites": [["Li", "16c", 0, 0, 0], ["Sr", "32e", 0.2783, 0.2783, 0.2783], ["C", "16d", 0.5, 0.5, 0.5], ["N", "32e", 0.4517, 0.4517, 0.4517], ["Br", "48f", 0.3211, 0.125, 0.125]], "relaxed_in": "r²SCAN", "starting_structure": "a calculated one from the Materials Project"}, "values": {"host_band_gap_eV": 5.22, "stable_charges": [1, -1], "transition_levels": [{"charges": "+1/-1", "above_valence_band_eV": 3.17, "below_conduction_band_eV": 2.05}]}, "ground_state": {"method": "r²SCAN", "program": "our DFT code", "energy_above_hull_meV_per_atom": 0, "magnetic_order": "none"}, "notes_on_the_results": {"notes": ["VASP then ran HSE06 on three of the defect's structures and on the perfect cell, with the atoms held. Those are the states that were stable in r²SCAN or might become so, and the hybrid hasn't tested any other charge. The valence-band top is the perfect cell's highest level, moved by r²SCAN's step from its k-point to the true top, and the gap of 5.2 eV is HSE06's by our DFT code.", "As the Fermi level rises through the gap, the defect's charge goes from +1 to −1. (+1/−1) lies 3.17 eV above the valence-band top and 2.05 eV below the conduction-band bottom. It takes more than one electron at once (negative U), and there the charge 0 lies 0.81 eV higher.", "Counting from the valence-band top, the study from r²SCAN's energies, in the same gap, has (+1/−1) at 3.18 eV.", "At a charge of +1, it has 1 N at 1.03 Å. At a charge of −1, it has 3 Li at 1.78 to 1.88 Å and 1 Sr at 2.50 Å, and one Li atom has moved 1.5 Å towards it.", "HSE06 often makes so wide a gap too narrow, by a few tenths of an eV or, in the widest, by over 2 eV, so levels may lie further from one edge or both than is given, and one just inside the true gap may be missed."]}, "run_times": {"this_property": ["Our DFT code, r²SCAN single point (36 atoms, 16 k-points): 15 s on 4 vCPUs (Intel Xeon).", "Our DFT code, HSE06 single point (36 atoms, 2×2×2 k-mesh): 86 s on 16 vCPUs (Intel Xeon).", "Our DFT code, r²SCAN single point with band energies (36 atoms, 3×3×3 k-mesh, bands at 4 k-points): 48 s on 4 vCPUs (Intel Xeon).", "Our DFT code, r²SCAN DFPT Γ-point phonons, permittivity and Born charges with their ground state (36 atoms, 16 k-points, further k-points of its own for the field's response): 2.1 min on 16 vCPUs (Intel Xeon).", "pydefect, finite-size charge corrections, 12 runs: 2 to 3 s each on 4 vCPUs (AMD EPYC), summing to 28 s.", "Its runs, timed or not, include those on the perfect crystal, and the semilocal search for the defect's structures."]}}